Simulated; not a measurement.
{"formula": "Rh", "space_group": "Fm-3m", "property": "the elastic constants, and the bulk, shear and Young's moduli", "method": {"name": "small strains, starting from the crystal as relaxed in PBEsol", "program": "our DFT code", "run_in": "PBEsol", "as_run": ["Our DFT code strained the relaxed crystal, in PBEsol."], "in_general": "The cell is strained slightly along each independent direction, its atoms are relaxed, and the elastic constants are read from the stresses, in the ground state's own method and magnetic order. The moduli are Hill's means for a dense polycrystal at 0 K. They say how a perfect crystal gives at first, and nothing of when it yields or breaks. Our DFT code, VASP or ABINIT gives the forces and stresses, and our own scripts fit the constants to them. Outside our DFT code they also relax the atoms, and they correct VASP's stress for its cutoff."}, "notes": ["Our DFT code strained the relaxed crystal, in PBEsol."], "structure": {"cell": {"a": 3.78}, "sites": [["Rh", "4a", 0, 0, 0]], "relaxed_in": "PBEsol", "starting_structure": "a measured one from the Crystallography Open Database"}, "values": {"bulk_modulus_in_GPa": 297, "shear_modulus_in_GPa": 174, "Young's_modulus_in_GPa": 436}, "notes_on_the_results": {"notes": ["Elastic constants in GPa (atoms relaxed under strains of about 2%): C₁₁ = 470, C₁₂ = 211, C₄₄ = 211.", "A polycrystal, by Hill's mean: bulk modulus 297 GPa, shear modulus 174 GPa, Young's modulus 436 GPa, Poisson's ratio 0.26."]}, "run_times": {"this_calculation": ["Our DFT code, PBEsol relaxation in a fixed cell for the elastic constants, 2 runs (1 atom, 30×30×30 k-mesh, 1 step): 7 to 9 s each on 4 vCPUs (AMD EPYC)."]}}